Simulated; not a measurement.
{"formula": "Pr2Fe2O3Se2", "space_group": "I4/mmm", "property": "magnetic ordering temperature, exchange couplings and magnons", "method": {"name": "r²SCAN fit to collinear orders' energies, with a classical Monte Carlo", "program": "Our DFT code and UppASD 6.0.2", "known_error": "On insulators in our tests, it came within a quarter of the measured ordering temperature for 8 of 17, and was mostly too high."}, "notes": ["Those differ slightly, which adds to the error of any difference between the runs, and can by itself fail a check.", "The couplings are from the energies of collinear orders, with the relaxed crystal held. 13 runs were made, in cells of up to 36 atoms. The k-meshes have 32 to 147 points.", "The Curie–Weiss temperature is much rougher than an ordering temperature, and can have the wrong sign where couplings compete.", "A coupling's neighbours are the number of such pairs that an atom of its first site has, on average.", "With the same couplings, quantum spins S would have mean-field and Curie–Weiss temperatures (S + 1)/S times as large as these classical ones.", "For Cr, Mn, Fe and Ni, r²SCAN's couplings are about 1.2 to 2.2 times too strong (judging by Alaei et al., arXiv:2504.15764). Classical spins order too low, which partly hides that in the temperature.", "The remaining notes are on the crystal's structure and ground state.", "Pr is calculated as trivalent, with its 4f electrons held in the core, so their moment and levels are left out. Its PAW file is pslibrary's, regenerated with an added f projector that was set by agreement with VASP.", "Pr's filled 4f level can really lie above the anions' bands, and narrow the gap greatly.", "r²SCAN can choose the wrong magnetic order, or give one to a crystal that really has none.", "r²SCAN puts the magnetic metals Cr, Fe and Co too low in energy beside many of their compounds, so this crystal's energy above the hull may be too high."], "caution": "Some of these results are doubtful; see the notes after them.", "values": {"neel_temperature_without_4f_moments_K": 102, "mean_field_temperature_without_4f_moments_K": 265, "curie_weiss_temperature_without_4f_moments_K": -73, "model_keeps_the_order": true, "magnon_bandwidth_meV": 48, "fastest_magnon_speed_km_per_s": 12, "mean_spins_with_what_they_induce_μB": {"Fe": 4.0}, "chief_couplings": [{"pair": "Fe–Fe", "distance_Å": 2.86, "neighbours": 4, "spins": "half opposed", "J_meV": -1.4}, {"pair": "Fe–Fe", "distance_Å": 4.04, "neighbours": 2, "spins": "opposed", "J_meV": -22.3}, {"pair": "Fe–Fe", "distance_Å": 4.04, "neighbours": 2, "spins": "parallel", "J_meV": 13.8}, {"pair": "Fe–Fe", "distance_Å": 5.72, "neighbours": 4, "spins": "opposed", "J_meV": 0.9}]}, "structure": {"cell": {"a": 4.044, "c": 18.796}, "sites": [["Pr", "4e", 0, 0, 0.1853], ["Fe", "4c", 0, 0.5, 0], ["O", "2a", 0, 0, 0], ["O", "4d", 0, 0.5, 0.25], ["Se", "4e", 0, 0, 0.404]], "relaxed_in": "r²SCAN", "starting_structure": "a calculated one from the Materials Project"}, "measured": ["The measured magnetic order of its Fe atoms is antiferromagnetic, in a 2k pattern, at 1.5 K, by neutron diffraction, on a powder (Oogarah et al., arXiv:1704.05750, 2017).", "The measured Néel temperature of its Fe atoms is 88.6 K (quoted by Oogarah et al., arXiv:1704.05750, 2017).", "A real order can be non-collinear, or repeat over a longer distance than any of the few arrangements that are calculated."], "ground_state": {"method": "r²SCAN", "program": "our DFT code", "energy_above_hull_meV_per_atom": 43, "magnetic_order_without_4f_moments": "antiferromagnetic"}, "notes_on_the_results": {"notes": ["They are fitted to E = −Σ J e·e over pairs of unit vectors, so a positive J favours parallel spins. There are 5 couplings, out to 9.4 Å, which take in those of longer bonds. Of the couplings, 1 is too small to tell from none, and taken as none. The fit has no separate term for one bond within that reach, at 6.39 Å, so its coupling is either missing or taken in by others. The fit misses the energies by 0.51 meV per spin, where those energies span 56 meV per spin. The 4f spins of Pr are left out, since those electrons are held in the core. So these results are for the other spins alone. In the real crystal the 4f spins couple to those, which can change the order, its temperature and its magnons, most where the other spins' own couplings are weak.", "All of one atom's couplings add up to: Fe +68.4 meV. In such a sum each counts as positive where it favours this order. In the model, parallel spins lie 44 meV per spin above this order, with the structure held.", "In the model this order is stable against every small turn, so no spiral, canting or other order lies lower.", "In one direction its order has next to no stiffness, since its layers or chains are hardly coupled or since couplings cancel, and a lone layer or chain of such spins never quite orders. So the Monte Carlo's figure is only an estimate: the temperature at which the order spreads across the finite sample that was simulated, or across one of its layers. Whether and where the real crystal orders would depend on its anisotropy and on quantum fluctuations, which are left out.", "The magnons are from linear spin-wave theory without anisotropy. The lowest branch's long waves travel at up to 9.5 km/s. Another branch, with little or no gap, reaches 12 km/s, by the same theory in our own scripts. The second is taken as the magnons' speed.", "The remaining notes are on the crystal's structure and ground state.", "Without a U, the gap in r²SCAN of a compound with moments on an open d shell can be several times too narrow."]}, "run_times": {"this_property": ["Our DFT code, r²SCAN single point, 2 runs (spin-polarised): 25 s (36 atoms, 32 k-points) and 36 s (18 atoms, 80 k-points) on 16 vCPUs (AMD EPYC).", "Our DFT code, r²SCAN single point, 4 runs (spin-polarised): from 16 s (9 atoms, 147 k-points) to 31 s (18 atoms, 75 k-points) on 4 vCPUs (AMD EPYC), summing to 99 s.", "Our DFT code, r²SCAN single point, 4 runs (spin-polarised): from 21 s (9 atoms, 147 k-points) to 56 s (18 atoms, 75 k-points) on 4 vCPUs (AMD EPYC), summing to 2.7 min.", "Our DFT code, r²SCAN single point, 3 runs (spin-polarised): from 35 s (18 atoms, 80 k-points) to 55 s (36 atoms, 32 k-points) on 16 vCPUs (AMD EPYC), summing to 2.1 min.", "UppASD, classical Heisenberg Monte Carlo temperature scan with the model's ground state and spin waves (8 spins and 48 couplings per cell, supercells of some thousands of spins): 54 s on 16 vCPUs (AMD EPYC).", "Together these used 82 vCPU-minutes."]}}